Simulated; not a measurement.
{"material": "amorphous Ge₄₄Si₂₁Te₂₃Se₁₂", "nominal_atomic_percent": {"Ge": 44.0, "Se": 12.0, "Si": 21.0, "Te": 23.0}, "how_its_cells_were_made": "A learned potential (a NEP) cooled 6 melts of about 100 atoms (starting temperature 1200 K) at 0.7 K/ps, under 0.3 GPa, and another, PET-MAD, annealed them. VASP, in r²SCAN+rVV10 without spin, then relaxed each glass's atoms and volume at 0 K. The melts were cooled under a load, which was chosen to bring six trial glasses near their measured densities. So fast a quench leaves more disorder than a real glass has, and the composition may really crystallise or unmix.", "cell": "Number 3 of 6. One cell's values scatter about the glass's.", "atoms_in_the_cell": {"Ge": 44, "Se": 12, "Si": 21, "Te": 23}, "structure": {"method": "A learned potential's quench, last relaxed in r²SCAN+rVV10 by our DFT code.", "cubic_cell_side_angstrom": 13.87, "positions_angstrom": {"Ge": [[2.66, 12.61, 5.84], [7.42, 10.37, 7.08], [0.34, 12.89, 9.63], [4.45, 7.95, 7.56], [4.53, 2.23, 7.57], [1.14, 7.78, 12.07], [11.37, 10.3, 9.93], [0.7, 7.55, 8.01], [0.46, 11.28, 4.72], [7.13, 1.63, 4.62], [5.56, 7.22, 11.63], [2.27, 5.84, 2.69], [7.03, 5.09, 8.05], [7.8, 6.57, 1.4], [6.68, 5.32, 5.62], [9.53, 8.27, 1.8], [9.13, 10.64, 5.37], [4.8, 2.22, 5.13], [7.15, 13.73, 2.88], [10.52, 12.27, 8.76], [0.53, 0.67, 13.15], [5.11, 11.15, 11.24], [9.46, 2.88, 9.49], [0.89, 7.87, 2.09], [2.99, 0.78, 4.31], [13.11, 10.44, 6.76], [8.18, 10.26, 1.29], [10.53, 7.98, 9.35], [8.09, 8.96, 9.11], [11.12, 11.03, 12.23], [11.27, 7.57, 0.2], [8.25, 12.48, 9.58], [10.5, 3.08, 6.27], [6.3, 7.21, 9.14], [4.62, 5.29, 2.03], [0.81, 3.79, 6.02], [4.67, 4.55, 4.48], [6.9, 12.77, 7.58], [13.67, 10.6, 9.18], [8.47, 3.82, 4.64], [8.61, 11.8, 3.23], [6.85, 7.54, 4.56], [8.75, 11.02, 12.85], [8.62, 0.66, 1.06]], "Se": [[8.24, 0.56, 10.94], [3.56, 5.23, 8.2], [9.89, 3.55, 11.85], [10.68, 3.94, 1.57], [12.52, 8.11, 6.83], [12.41, 4.6, 5.67], [8.28, 0.5, 6.43], [13.71, 4.25, 0.24], [5.63, 9.36, 5.8], [12.77, 6.66, 3.22], [10.97, 0.58, 1.71], [4.6, 10.93, 2.42]], "Si": [[7.46, 10.59, 10.81], [3.07, 0.28, 2.0], [1.36, 3.78, 1.93], [5.9, 9.47, 1.17], [12.19, 5.62, 1.33], [6.69, 2.75, 8.78], [11.05, 11.65, 6.51], [5.14, 13.03, 1.69], [2.26, 4.9, 9.98], [5.81, 7.42, 2.38], [7.75, 3.98, 12.38], [2.43, 7.31, 6.3], [2.09, 2.45, 7.76], [8.1, 13.33, 12.92], [7.48, 6.25, 12.88], [8.58, 4.51, 2.33], [10.86, 12.63, 3.13], [2.45, 5.35, 5.04], [12.02, 13.83, 9.85], [4.99, 9.3, 12.82], [1.37, 8.95, 9.84]], "Te": [[5.7, 3.21, 11.12], [1.99, 2.44, 10.34], [12.9, 9.49, 13.42], [3.55, 9.99, 8.99], [11.71, 13.62, 12.39], [11.7, 13.73, 5.22], [1.87, 12.75, 11.66], [2.0, 9.04, 4.33], [0.66, 2.12, 3.93], [12.23, 10.51, 3.06], [4.44, 13.44, 8.03], [9.69, 5.19, 7.96], [12.11, 2.32, 9.13], [0.91, 12.96, 1.5], [9.52, 8.12, 4.53], [0.86, 0.16, 7.28], [9.51, 7.59, 12.06], [13.75, 5.54, 9.42], [3.08, 2.4, 0.59], [7.15, 2.92, 0.86], [3.23, 5.93, 12.12], [5.53, 13.39, 13.08], [2.63, 9.35, 13.69]]}}, "density": {"method": "The volume that VASP's r²SCAN+rVV10 gave after the learned potential's quench.", "known_error": "It was about 4% under the measured density in 32 chalcogenide glasses and films.", "g_per_cm3": 4.77}, "thermal_conductivity": {"method": "Calculated by the harmonic theory of Allen and Feldman, in r²SCAN+rVV10 without spin, by our plane-wave PAW DFT code. That relaxed the cell's atoms again at its volume, to 0.003 eV/Å, and found its force constants by perturbation theory, at 300 eV and Γ. They were interpolated to 4×4×4 wavevectors, with the long-ranged forces of the Born charges. A mode's diffusivity sums its couplings to the others by the heat flux, and we gave that sum's delta function a Gaussian's standard deviation of 0.49 meV, which is four spacings of the lower half of the modes. The modes have Bose–Einstein statistics, and the structure is frozen at every temperature. Anharmonicity, the long free paths of sound waves, any electrons' heat and a film's interfaces are left out.", "known_error": "It usually reads low, and it failed its check on changes. For about 35 chalcogenide glasses and films at room temperature, it gave a median of about 0.75 of the measured value, and 0.6 to 1.15 for eight in ten. Most bulk selenides read about 0.7, as did Ge₂Sb₂Te₅, the best-measured film, while one laboratory's films and two Te-rich glasses mostly read high. It followed the changes among bulk Ge–Ga–Se glasses, but among like tellurides it did worse than assuming none. Other temperatures are unchecked, and many such glasses soften or crystallise below 600 K.", "at_300_k_w_per_m_k": 0.21, "along_x_y_and_z_at_300_k_w_per_m_k": [0.205, 0.21, 0.213], "by_temperature_w_per_m_k": {"100 K": 0.186, "150 K": 0.2, "200 K": 0.205, "250 K": 0.208, "300 K": 0.21, "400 K": 0.211, "500 K": 0.212, "600 K": 0.213}}, "dielectric_response": {"method": "Perturbation theory in r²SCAN+rVV10 by our DFT code, on one shifted k-point, with the ions' part from the harmonic modes at Γ. One soft mode can dominate that part in a cell.", "known_error": "These weren't checked against measurements, and defect levels in a quenched cell's gap can inflate them. In 99 chalcogenide cells the electronic constant was a median 6% above that of a method in VASP, and the static one 9%. In this cell, the program warned that the k-points may be too few for this response.", "electronic_dielectric_constant": 17.8, "static_dielectric_constant": 25.6, "mean_born_charges_e": {"Ge": 0.83, "Se": -2.06, "Si": 1.2, "Te": -1.6}}, "run_times": ["r²SCAN+rVV10 relaxation, perturbation theory with a field and Allen–Feldman sums in our DFT code (100 atoms): 770 s on 16 vCPUs (AMD EPYC)."]}